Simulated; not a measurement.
{"formula": "RbGeIO6", "space_group": "P312", "property": "piezoelectric response", "method": {"name": "r²SCAN, from the Berry phases and stresses of strained cells, the Born charges and the vibrations at Γ, at 0 K", "program": "our DFT code", "known_error": "In our tests of r²SCAN on three crystals like wurtzite, d₃₃ was 2 to 20% from the measured one, and a soft crystal's coefficients, or those whose electrons' and atoms' parts largely cancel, can be much further off."}, "notes": ["The coefficients are the independent ones of one domain, in Voigt's notation, with x along a and y in the plane of a and b. e is for a held strain, and d for a free crystal. Both change sign in the inverted crystal.", "The values leave out spin–orbit coupling.", "The remaining notes are on the crystal's structure and ground state.", "The gap in r²SCAN is typically 20 to 30% too narrow, by our tests."], "caution": "Some of these results are doubtful; see the notes after them.", "values": {"largest_longitudinal_e_C_per_m2": 0.01, "largest_longitudinal_d_pC_per_N": 0.2, "largest_shear_d_pC_per_N": 1.5, "size_of_hydrostatic_d_pC_per_N": 0.0, "largest_longitudinal_g_mV_m_per_N": 2.4, "largest_thickness_coupling_k2_percent": 0.0, "largest_shear_thickness_coupling_k2_percent": 0.0, "largest_clamped_film_e31f_C_per_m2": 0.03, "largest_harvesting_figure_GPa": 0.01, "e_C_per_m2": {"e14": -0.02, "e22": -0.01}, "d_pC_per_N": {"d14": -1.5, "d22": -0.2}, "elastic_constants_GPa": {"C11": 188, "C12": 82.3, "C13": 19.4, "C33": 60.1, "C44": 15.5, "C15": -6.5}}, "structure": {"cell": {"a": 5.035, "c": 6.434}, "sites": [["Rb", "1a", 0, 0, 0], ["Ge", "1d", "1/3", "2/3", 0.5], ["I", "1f", "2/3", "1/3", 0.5], ["O", "6l", 0.3835, 0.002, 0.6663]], "relaxed_in": "r²SCAN", "starting_structure": "a calculated one from the Materials Project"}, "ground_state": {"method": "r²SCAN", "program": "our DFT code", "energy_above_hull_meV_per_atom": 19, "magnetic_order": "none"}, "repeats": [{"of": "piezoelectricity", "report": ["VASP relaxed the crystal again, and strained it with its atoms held, for the stress, the forces and the Berry phase in r²SCAN. Its vibrations at Γ and Born charges then give the atoms' shifts and what they add. The electronic permittivity, on which k² and g rest in part, is our DFT code's.", "Piezoelectric stress coefficients, with x along a and y in the plane of a and b: e₁₄ = −0.01 and e₂₂ = −0.01 C/m². Strain coefficients, for a free crystal: d₁₄ = −1.0 and d₂₂ = −0.1 pC/N. In the same axes, an inverted copy of the crystal has the opposite signs.", "Elastic constants, with the atoms free and no field: C₁₁ = 190, C₁₂ = 83.1, C₁₃ = 19.2, C₃₃ = 61.0, C₄₄ = 15.4 and C₁₅ = −6.4 GPa.", "The longitudinal e is largest in size along the lattice's [1 −1 0], at −0.01 C/m². Of that, 0.00 comes from the electrons with the atoms held, and −0.01 from the atoms' shifts.", "A plate's most nearly longitudinal thickness vibration has a coupling k² of under 0.1%, however the plate is cut. A shear thickness vibration's k² is under 0.1% in any cut.", "In a film that its substrate holds in the plane, the transverse coefficient e₃₁,f, which is the charge on its faces for a stretch in the plane, is up to 0.02 C/m² in size, with the film's normal along the lattice's [1 −1 0]. The harvesting figure e₃₁,f²/ε is under 0.1 GPa.", "In size, the largest longitudinal d is 0.1 pC/N, along the lattice's [1 −1 0]. The largest voltage coefficient g of a plate with electrodes on its faces, which is d over the free crystal's permittivity, both along its normal, is 1.9 mV m/N, along the lattice's [1 −1 0]. The largest shear coefficient of any cut is 1.1 pC/N in size, with the field along (x, y, z) = (0.99, 0.00, 0.13), and the shear in the plane normal to the field. The crystal isn't polar, so an equal pressure on all sides gives no polarisation.", "No total e here reaches 0.1 C/m², and two programs' values can differ by 0.02 C/m², so e and the figures that follow from it are rough.", "The repeat of the piezoelectricity took the electronic permittivity from our DFT code, so it doesn't test that."], "run_times": {"this_calculation": ["The learned potential PET-OMat, finite-difference Hessian to precondition DFT's relaxation (9 atoms): 11 s on 4 vCPUs (AMD EPYC).", "Our DFT code, r²SCAN DFPT Γ-point phonons, permittivity and Born charges with their ground state (9 atoms, 81 k-points, further k-points of its own for the field's response): 19 s on 16 vCPUs (AMD EPYC)."]}}], "notes_on_the_results": {"notes": ["The longitudinal e is largest in size along the lattice's [1 −1 0], at −0.01 C/m². Of that, 0.00 comes from the electrons with the atoms held, and −0.01 from the atoms' shifts.", "A plate's most nearly longitudinal thickness vibration has a coupling k² of under 0.1%, however the plate is cut. A shear thickness vibration's k² is under 0.1% in any cut.", "In a film that its substrate holds in the plane, the transverse coefficient e₃₁,f, which is the charge on its faces for a stretch in the plane, is up to 0.03 C/m² in size, with the film's normal along the lattice's [1 −1 0]. The harvesting figure e₃₁,f²/ε is under 0.1 GPa.", "In size, the largest longitudinal d is 0.2 pC/N, along the lattice's [1 −1 0]. The largest voltage coefficient g of a plate with electrodes on its faces, which is d over the free crystal's permittivity, both along its normal, is 2.4 mV m/N, along the lattice's [1 −1 0]. The largest shear coefficient of any cut is 1.5 pC/N in size, with the field along (x, y, z) = (0.99, 0.00, 0.12), and the shear in the plane normal to the field. The crystal isn't polar, so an equal pressure on all sides gives no polarisation.", "No total e here reaches 0.1 C/m², and two programs' values can differ by 0.02 C/m², so e and the figures that follow from it are rough."]}, "run_times": {"this_property": ["Our DFT code, r²SCAN DFPT Γ-point phonons, permittivity and Born charges with their ground state (9 atoms, 81 k-points, further k-points of its own for the field's response): 42 s on 4 vCPUs (Intel Xeon 6975P-C).", "Our DFT code, r²SCAN single point with Berry-phase polarisation, 5 runs (9 atoms, 100 k-points): 11 to 13 s each on 4 vCPUs (AMD EPYC), summing to 63 s.", "Together these used 7.0 vCPU-minutes."]}}